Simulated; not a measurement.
{"formula": "TaNi2Te2Se", "space_group": "P2_1/m", "property": "plasma frequency and Fermi velocity", "method": {"name": "r²SCAN+rVV10", "program": "The DFT code and BoltzTraP2 26.3.1", "known_error": "In our tests on 28 metals, its plasma frequencies missed the measured ones by 13% in the median and were mostly too high, most of all in the magnets Fe and FeSn, at 1.7 and 2.6 times the measured."}, "notes": ["BoltzTraP2 interpolated the bands from 1577 irreducible k-points. The sums over the Fermi surface are at 300 K, without spin–orbit coupling. The plasma frequency is Drude's, unscreened. All electrons are taken to have one mean free path λ, which isn't calculated. Correlations that make electrons heavier are left out."], "values": {"plasma_frequency_eV": 2.19, "rms_fermi_velocity_1e5_m_per_s": 3.33, "resistivity_times_mean_free_path_1e-16_ohm_m2": 37.4, "lowest_plasma_frequency_eV": 0.74, "highest_plasma_frequency_eV": 3.49, "resistivity_times_mean_free_path_along_best_axis_1e-16_ohm_m2": 15.2, "resistivity_times_mean_free_path_along_worst_axis_1e-16_ohm_m2": 232}, "structure": {"cell": {"a": 7.51, "b": 3.652, "c": 10.306, "beta": 109.91}, "sites": [["Ni", "2e", 0.0401, 0.25, 0.4349], ["Ni", "2e", 0.5907, 0.25, 0.0924], ["Ta", "2e", 0.2164, 0.25, 0.7019], ["Te", "2e", 0.5943, 0.25, 0.8448], ["Te", "2e", 0.7159, 0.25, 0.4968], ["Se", "2e", 0.9269, 0.25, 0.186]], "relaxed_in": "r²SCAN+rVV10", "starting_structure": "a calculated one from the Open Quantum Materials Database"}, "ground_state": {"method": "r²SCAN+rVV10", "program": "dft", "energy_above_hull_meV_per_atom": 6, "magnetic_order": "none"}, "notes_on_the_results": {"notes": ["The plasma frequency is 3.49 eV along b, 1.27 at 4° from [101] and 0.74 at 15° from [10−1], with a root mean square of 2.19. On their own k-mesh, these sums have 0.36 states per eV and atom at the Fermi level.", "The resistivity times λ is 15.2 × 10⁻¹⁶ Ω m² along b, 97.4 at 6° from [101] and 232 at 13° from [10−1], with a harmonic mean of 37.4."]}, "run_times": {"this_property": ["r²SCAN+rVV10 single point with band energies, 8 runs (12 atoms, 168 k-points): from 20 s (bands at 84 k-points) to 40 s (bands at 789 k-points) on 16 vCPUs, summing to 3.9 min.", "BoltzTraP2, band interpolation and Boltzmann transport, 4 runs (12 atoms, 6 bands): from 2 s (84 irreducible k-points) to 11 s (1,577 irreducible k-points) on 4 vCPUs (AMD EPYC), summing to 20 s.", "Together these used 64 vCPU-minutes."]}}